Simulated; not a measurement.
{"formula": "ScAl2Ge2", "space_group": "P-3m1", "property": "plasma frequency and Fermi velocity", "method": {"name": "r²SCAN", "program": "The DFT code and BoltzTraP2 26.3.1", "known_error": "In our tests on 28 metals, its plasma frequencies missed the measured ones by 13% in the median and were mostly too high, most of all in the magnets Fe and FeSn, at 1.7 and 2.6 times the measured."}, "notes": ["BoltzTraP2 interpolated the bands from 260 irreducible k-points. The sums over the Fermi surface are at 300 K, without spin–orbit coupling. The plasma frequency is Drude's, unscreened. All electrons are taken to have one mean free path λ, which isn't calculated. Correlations that make electrons heavier are left out."], "values": {"plasma_frequency_eV": 4.5, "rms_fermi_velocity_1e5_m_per_s": 6.59, "resistivity_times_mean_free_path_1e-16_ohm_m2": 17.0, "lowest_plasma_frequency_eV": 1.49, "highest_plasma_frequency_eV": 5.42, "resistivity_times_mean_free_path_along_best_axis_1e-16_ohm_m2": 11.9, "resistivity_times_mean_free_path_along_worst_axis_1e-16_ohm_m2": 111}, "structure": {"cell": {"a": 4.163, "c": 6.385}, "sites": [["Sc", "1a", 0, 0, 0], ["Al", "2d", "1/3", "2/3", 0.3525], ["Ge", "2d", "1/3", "2/3", 0.7545]], "relaxed_in": "r²SCAN", "starting_structure": "a calculated one, made by putting other elements into a structure from the Materials Project or the Crystallography Open Database and relaxing it with the learned potential PET-OMat"}, "ground_state": {"method": "r²SCAN", "program": "dft", "energy_above_hull_meV_per_atom": 13, "magnetic_order": "none"}, "notes_on_the_results": {"notes": ["The plasma frequency is 5.42 eV in the ab plane and 1.49 along c, with a root mean square of 4.50. On their own k-mesh, these sums have 0.34 states per eV and atom at the Fermi level.", "The resistivity times λ is 11.9 × 10⁻¹⁶ Ω m² in the ab plane and 111 along c, with a harmonic mean of 17.0."]}, "run_times": {"this_property": ["r²SCAN single point with band energies, 3 runs (5 atoms, 450 k-points): from 9 s (bands at 101 k-points) to 16 s (bands at 320 k-points) on 4 vCPUs (AMD EPYC), summing to 39 s.", "BoltzTraP2, band interpolation and Boltzmann transport, 2 runs (5 atoms, 4 bands): 7 s (101 irreducible k-points) and 7 s (260 irreducible k-points) on 4 vCPUs (Intel Xeon).", "Together these used 3.5 vCPU-minutes."]}}